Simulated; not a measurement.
{"material": "monolayer SnO on Bi(0001)", "family": "contacts to monolayer semiconductors", "design": {"channel": "SnO", "contact": "Bi", "face": null}, "system": "monolayer SnO on Bi(0001)", "channel": "SnO", "contact": "Bi", "contact_structure": "arsenic type", "contact_face": "(0001)", "method": "One unstrained sheet on a slab of the contact, relaxed in r²SCAN+rVV10 by our DFT code, with 0.1 eV of Gaussian smearing, from a structure that the learned potential PET-MAD had chosen and relaxed. The free sheet's HSE06 band edges, with spin–orbit shifts from r²SCAN in VASP, are placed by the electrostatic potential at the sheet's innermost atoms. The values are the cells' weighted mean.", "check_against_measurements": {"summary": "Against published spectra of 18 monolayers on clean conductors (such as those of Bruix et al.), hole barriers were 0.20 eV off (root mean square, and 0.64 at worst), and the change from one channel to another 0.13 eV off, while three monolayer transistors' electron barriers (Xing et al. and Liu et al.) were 0.16 to 0.63 eV under the calculated ones. The change from one contact to another is much less sure: in those spectra it was 0.23 eV off, no better than predicting no change (0.20), and in devices, mostly of thicker flakes that were calculated as one sheet, it was 0.34 eV off against 0.42, a gain that rests on one laboratory's series, with only 5 of 14 large calculated changes measured at half their size or more. One more measured contact gave no result, as its relaxation didn't settle. A later comparison, with one spectrum each of MoSSe, WSSe, PtTe₂, phosphorene, arsenene and PbI₂ (such as that of Sakano et al.), was worse: their hole barriers were 0.38 eV off (0.73 for phosphorene), and a change of channel 0.41 eV, against 0.73 for predicting none. Beyond those, only the dichalcogenides of Mo and W, PtSe₂, InSe and GaSe were compared. The other properties, the metallic compounds and most of the other contacts weren't.", "properties": {"electron barrier": {"bar": "missed, with an error of 0.23 eV in a change of contact in spectra, against 0.20 for predicting no change, though it met the bar in devices and, over all the spectra, for a change of channel", "least_change_taken_as_resolved": "0.45 eV"}, "hole barrier": {"bar": "missed, with an error of 0.23 eV in a change of contact in spectra, against 0.20 for predicting no change, though it met the bar in devices and, over all the spectra, for a change of channel", "least_change_taken_as_resolved": "0.45 eV"}}, "failed": {"a barrier's change between two contacts, against spectra": "an error in a change of 0.23 eV, against a bar of 0.40 and 0.20 for predicting no change, though it beat that against devices"}}, "limits": "This is an ideal, clean and static contact to an undoped sheet, unlike a metal that is evaporated straight onto one. The free sheet's edges are moved rigidly, which leaves out the contact's screening of the gap and the mixing of their states. Barriers read from transistors can be far lower. Only pure Fe, Co and Ni have spin, and no charge density wave is looked for, though a contact's free top layer can relax into one. The sheet can shift one thin slab's work function by up to about 0.3 eV.", "definitions": "The electron barrier is the sheet's conduction edge less the Fermi level, and the hole barrier the Fermi level less its valence edge. The spacing is between the two facing planes of atoms. The work of separation parts the two without letting either relax.", "free_sheet": {"structure": "litharge type", "lattice_A": [3.755, 3.755], "ionisation_energy_eV": 6.131, "electron_affinity_eV": 2.143}, "values": {"electron_barrier_eV": 1.786, "hole_barrier_eV": 2.202, "work_function_of_slab_underside_eV": 4.128, "vacuum_level_change_on_adding_sheet_eV": -0.161, "rigid_work_of_separation_J_per_m2": 0.319, "spacing_between_outer_planes_A": 2.955}, "cells": [{"contact_thickness": "6 planes", "contact_strains": [0.0385, -0.0407], "area_A2": 140.99, "weight": 0.5, "values": {"electron_barrier_eV": 1.798, "hole_barrier_eV": 2.19, "work_function_of_slab_underside_eV": 4.134, "vacuum_level_change_on_adding_sheet_eV": -0.154, "rigid_work_of_separation_J_per_m2": 0.32, "spacing_between_outer_planes_A": 2.954}, "largest_force_eV_per_A": 0.007, "structure_from_learned_potential": {"cell_A": [[7.51, 0.0, 0.0], [0.0, 18.774, 0.0], [0.0, 0.0, 29.359]], "symbols": ["Sn", "Sn", "O", "O", "Sn", "Sn", "O", "O", "Sn", "Sn", "O", "O", "Sn", "Sn", "O", "O", "Sn", "Sn", "O", "O", "Sn", "Sn", "O", "O", "Sn", "Sn", "O", "O", "Sn", "Sn", "O", "O", "Sn", "Sn", "O", "O", "Sn", "Sn", "O", "O", "Bi", "Bi", "Bi", "Bi", "Bi", "Bi", "Bi", "Bi", "Bi", "Bi", "Bi", "Bi", "Bi", "Bi", "Bi", "Bi", "Bi", "Bi", "Bi", "Bi", "Bi", "Bi", "Bi", "Bi", "Bi", "Bi", "Bi", "Bi", "Bi", "Bi", "Bi", "Bi", "Bi", "Bi", "Bi", "Bi", "Bi", "Bi", "Bi", "Bi", "Bi", "Bi", "Bi", "Bi", "Bi", "Bi", "Bi", "Bi"], "positions_A": [[3.406, 7.276, 22.359], [5.228, 9.151, 19.96], [3.406, 9.165, 21.22], [5.255, 7.281, 21.13], [3.406, 11.07, 22.32], [5.276, 12.929, 19.946], [3.398, 12.937, 21.11], [5.262, 11.046, 21.098], [3.393, 14.816, 22.276], [5.327, 16.687, 19.976], [3.393, 16.686, 21.058], [5.286, 14.803, 21.126], [3.39, 18.543, 22.287], [5.305, 20.419, 19.975], [3.394, 20.414, 21.086], [5.294, 18.555, 21.164], [3.396, 22.277, 22.308], [5.245, 24.182, 19.967], [3.401, 24.172, 21.184], [5.275, 22.302, 21.126], [7.146, 7.294, 22.288], [9.082, 9.153, 19.977], [7.147, 9.154, 21.058], [9.048, 7.288, 21.164], [7.145, 11.02, 22.276], [9.03, 12.91, 19.949], [7.151, 12.902, 21.11], [9.042, 11.038, 21.129], [7.159, 14.768, 22.32], [8.982, 16.685, 19.961], [7.16, 16.673, 21.22], [9.017, 14.793, 21.103], [7.162, 18.562, 22.357], [9.001, 20.43, 19.963], [7.157, 20.442, 21.182], [9.01, 18.558, 21.127], [7.154, 22.335, 22.308], [9.061, 24.196, 19.974], [7.15, 24.2, 21.087], [9.029, 22.313, 21.121], [3.455, 2.39, 17.004], [-0.334, 0.005, 17.068], [3.42, 7.06, 17.067], [-0.297, 4.676, 17.007], [3.445, 11.724, 17.022], [-0.288, 9.445, 16.98], [3.467, 16.4, 16.977], [-0.313, 14.118, 17.018], [6.037, 16.46, 15.385], [2.244, 14.054, 15.397], [6.022, 2.331, 15.401], [2.226, 0.013, 15.455], [5.984, 7.055, 15.46], [2.265, 4.74, 15.4], [5.997, 11.79, 15.396], [2.283, 9.387, 15.387], [5.006, 0.0, 12.853], [1.252, 16.428, 12.853], [5.006, 4.694, 12.853], [1.252, 2.347, 12.853], [5.006, 9.387, 12.853], [1.252, 7.04, 12.853], [5.006, 14.081, 12.853], [1.252, 11.734, 12.853], [0.0, 14.081, 11.24], [3.755, 11.734, 11.24], [0.0, 0.0, 11.24], [3.755, 16.428, 11.24], [0.0, 4.694, 11.24], [3.755, 2.347, 11.24], [0.0, 9.387, 11.24], [3.755, 7.04, 11.24], [6.258, 16.428, 8.617], [2.503, 14.081, 8.617], [6.258, 2.347, 8.617], [2.503, 0.0, 8.617], [6.258, 7.04, 8.617], [2.503, 4.694, 8.617], [6.258, 11.734, 8.617], [2.503, 9.387, 8.617], [1.252, 11.734, 7.0], [5.006, 9.387, 7.0], [1.252, 16.428, 7.0], [5.006, 14.081, 7.0], [1.252, 2.347, 7.0], [5.006, 0.0, 7.0], [1.252, 7.04, 7.0], [5.006, 4.694, 7.0]]}, "structure_after_dft": {"cell_A": [[7.51, 0.0, 0.0], [0.0, 18.774, 0.0], [0.0, 0.0, 29.359]], "symbols": ["Sn", "Sn", "O", "O", "Sn", "Sn", "O", "O", "Sn", "Sn", "O", "O", "Sn", "Sn", "O", "O", "Sn", "Sn", "O", "O", "Sn", "Sn", "O", "O", "Sn", "Sn", "O", "O", "Sn", "Sn", "O", "O", "Sn", "Sn", "O", "O", "Sn", "Sn", "O", "O", "Bi", "Bi", "Bi", "Bi", "Bi", "Bi", "Bi", "Bi", "Bi", "Bi", "Bi", "Bi", "Bi", "Bi", "Bi", "Bi", "Bi", "Bi", "Bi", "Bi", "Bi", "Bi", "Bi", "Bi", "Bi", "Bi", "Bi", "Bi", "Bi", "Bi", "Bi", "Bi", "Bi", "Bi", "Bi", "Bi", "Bi", "Bi", "Bi", "Bi", "Bi", "Bi", "Bi", "Bi", "Bi", "Bi", "Bi", "Bi"], "positions_A": [[3.466, 7.273, 22.308], [5.28, 9.162, 19.912], [3.468, 9.169, 21.189], [5.313, 7.285, 21.078], [3.463, 11.071, 22.286], [5.332, 12.922, 19.91], [3.458, 12.942, 21.086], [5.322, 11.043, 21.074], [3.455, 14.824, 22.233], [5.399, 16.677, 19.925], [3.457, 16.682, 21.01], [5.351, 14.799, 21.09], [3.453, 18.541, 22.223], [5.372, 20.42, 19.917], [3.457, 20.407, 21.033], [5.361, 18.549, 21.105], [3.458, 22.27, 22.251], [5.3, 24.185, 19.908], [3.462, 24.166, 21.141], [5.337, 22.303, 21.074], [7.208, 7.297, 22.224], [9.155, 9.16, 19.926], [7.212, 9.155, 21.009], [9.116, 7.288, 21.105], [7.209, 11.014, 22.232], [9.089, 12.914, 19.91], [7.213, 12.895, 21.083], [9.107, 11.038, 21.091], [7.218, 14.765, 22.284], [9.035, 16.675, 19.912], [7.223, 16.667, 21.188], [9.077, 14.793, 21.073], [7.222, 18.563, 22.308], [9.053, 20.426, 19.908], [7.218, 20.445, 21.144], [9.068, 18.552, 21.078], [7.213, 22.341, 22.253], [9.125, 24.191, 19.916], [7.212, 24.205, 21.035], [9.091, 22.309, 21.073], [3.531, 2.424, 16.94], [-0.29, -0.029, 17.013], [3.466, 7.071, 17.011], [-0.226, 4.614, 16.942], [3.493, 11.661, 16.984], [-0.202, 9.418, 16.906], [3.552, 16.391, 16.908], [-0.26, 14.153, 16.982], [6.109, 16.45, 15.292], [2.311, 14.021, 15.374], [6.09, 2.29, 15.324], [2.299, 0.023, 15.419], [6.054, 7.012, 15.416], [2.334, 4.749, 15.326], [6.065, 11.79, 15.377], [2.355, 9.366, 15.29], [5.006, 0.0, 12.875], [1.252, 16.428, 12.875], [5.006, 4.694, 12.875], [1.252, 2.347, 12.875], [5.006, 9.387, 12.875], [1.252, 7.04, 12.875], [5.006, 14.081, 12.875], [1.252, 11.734, 12.875], [0.0, 14.081, 11.262], [3.755, 11.734, 11.262], [0.0, 0.0, 11.262], [3.755, 16.428, 11.262], [0.0, 4.694, 11.262], [3.755, 2.347, 11.262], [0.0, 9.387, 11.262], [3.755, 7.04, 11.262], [6.258, 16.428, 8.769], [2.503, 14.081, 8.769], [6.258, 2.347, 8.769], [2.503, 0.0, 8.769], [6.258, 7.04, 8.769], [2.503, 4.694, 8.769], [6.258, 11.734, 8.769], [2.503, 9.387, 8.769], [1.252, 11.734, 7.147], [5.006, 9.387, 7.147], [1.252, 16.428, 7.147], [5.006, 14.081, 7.147], [1.252, 2.347, 7.147], [5.006, 0.0, 7.147], [1.252, 7.04, 7.147], [5.006, 4.694, 7.147]]}}, {"contact_thickness": "8 planes", "contact_strains": [0.0385, -0.0407], "area_A2": 140.99, "weight": 0.5, "values": {"electron_barrier_eV": 1.774, "hole_barrier_eV": 2.215, "work_function_of_slab_underside_eV": 4.121, "vacuum_level_change_on_adding_sheet_eV": -0.167, "rigid_work_of_separation_J_per_m2": 0.318, "spacing_between_outer_planes_A": 2.957}, "largest_force_eV_per_A": 0.015, "structure_from_learned_potential": {"cell_A": [[7.51, 0.0, 0.0], [0.0, 18.774, 0.0], [0.0, 0.0, 33.528]], "symbols": ["Sn", "Sn", "O", "O", "Sn", "Sn", "O", "O", "Sn", "Sn", "O", "O", "Sn", "Sn", "O", "O", "Sn", "Sn", "O", "O", "Sn", "Sn", "O", "O", "Sn", "Sn", "O", "O", "Sn", "Sn", "O", "O", "Sn", "Sn", "O", "O", "Sn", "Sn", "O", "O", "Bi", "Bi", "Bi", "Bi", "Bi", "Bi", "Bi", "Bi", "Bi", "Bi", "Bi", "Bi", "Bi", "Bi", "Bi", "Bi", "Bi", "Bi", "Bi", "Bi", "Bi", "Bi", "Bi", "Bi", "Bi", "Bi", "Bi", "Bi", "Bi", "Bi", "Bi", "Bi", "Bi", "Bi", "Bi", "Bi", "Bi", "Bi", "Bi", "Bi", "Bi", "Bi", "Bi", "Bi", "Bi", "Bi", "Bi", "Bi", "Bi", "Bi", "Bi", "Bi", "Bi", "Bi", "Bi", "Bi", "Bi", "Bi", "Bi", "Bi", "Bi", "Bi", "Bi", "Bi"], "positions_A": [[3.405, 7.279, 26.528], [5.22, 9.154, 24.123], [3.403, 9.168, 25.387], [5.247, 7.282, 25.288], [3.404, 11.072, 26.487], [5.266, 12.936, 24.112], [3.39, 12.94, 25.276], [5.255, 11.052, 25.256], [3.38, 14.818, 26.444], [5.317, 16.693, 24.152], [3.38, 16.689, 25.229], [5.278, 14.809, 25.302], [3.373, 18.546, 26.458], [5.296, 20.416, 24.15], [3.382, 20.417, 25.257], [5.285, 18.557, 25.349], [3.388, 22.28, 26.478], [5.236, 24.18, 24.133], [3.394, 24.174, 25.352], [5.267, 22.302, 25.296], [7.129, 7.296, 26.459], [9.072, 9.153, 24.153], [7.134, 9.156, 25.229], [9.039, 7.292, 25.348], [7.132, 11.024, 26.444], [9.021, 12.907, 24.116], [7.143, 12.905, 25.276], [9.034, 11.038, 25.306], [7.156, 14.771, 26.487], [8.975, 16.686, 24.124], [7.157, 16.676, 25.387], [9.01, 14.793, 25.261], [7.161, 18.565, 26.527], [8.991, 20.436, 24.13], [7.151, 20.445, 25.352], [9.001, 18.562, 25.286], [7.147, 22.337, 26.478], [9.051, 24.204, 24.147], [7.139, 24.203, 25.258], [9.021, 22.319, 25.289], [3.45, 2.385, 21.184], [-0.34, -0.004, 21.251], [3.415, 7.058, 21.251], [-0.303, 4.67, 21.187], [3.437, 11.716, 21.196], [-0.291, 9.442, 21.154], [3.463, 16.392, 21.152], [-0.32, 14.114, 21.193], [6.03, 16.457, 19.553], [2.236, 14.048, 19.568], [6.017, 2.322, 19.578], [2.218, 0.007, 19.632], [5.976, 7.049, 19.636], [2.26, 4.737, 19.576], [5.988, 11.784, 19.566], [2.277, 9.378, 19.555], [5.006, 0.0, 17.034], [1.252, 16.428, 17.034], [5.006, 4.694, 17.034], [1.252, 2.347, 17.034], [5.006, 9.387, 17.034], [1.252, 7.04, 17.034], [5.006, 14.081, 17.034], [1.252, 11.734, 17.034], [0.0, 14.081, 15.419], [3.755, 11.734, 15.419], [0.0, 0.0, 15.419], [3.755, 16.428, 15.419], [0.0, 4.694, 15.419], [3.755, 2.347, 15.419], [0.0, 9.387, 15.419], [3.755, 7.04, 15.419], [6.258, 16.428, 12.852], [2.503, 14.081, 12.852], [6.258, 2.347, 12.852], [2.503, 0.0, 12.852], [6.258, 7.04, 12.852], [2.503, 4.694, 12.852], [6.258, 11.734, 12.852], [2.503, 9.387, 12.852], [1.252, 11.734, 11.243], [5.006, 9.387, 11.243], [1.252, 16.428, 11.243], [5.006, 14.081, 11.243], [1.252, 2.347, 11.243], [5.006, 0.0, 11.243], [1.252, 7.04, 11.243], [5.006, 4.694, 11.243], [0.0, 14.081, 8.621], [3.755, 11.734, 8.621], [0.0, 0.0, 8.621], [3.755, 16.428, 8.621], [0.0, 4.694, 8.621], [3.755, 2.347, 8.621], [0.0, 9.387, 8.621], [3.755, 7.04, 8.621], [2.503, 9.387, 7.0], [6.258, 7.04, 7.0], [2.503, 14.081, 7.0], [6.258, 11.734, 7.0], [2.503, 0.0, 7.0], [6.258, 16.428, 7.0], [2.503, 4.694, 7.0], [6.258, 2.347, 7.0]]}, "structure_after_dft": {"cell_A": [[7.51, 0.0, 0.0], [0.0, 18.774, 0.0], [0.0, 0.0, 33.528]], "symbols": ["Sn", "Sn", "O", "O", "Sn", "Sn", "O", "O", "Sn", "Sn", "O", "O", "Sn", "Sn", "O", "O", "Sn", "Sn", "O", "O", "Sn", "Sn", "O", "O", "Sn", "Sn", "O", "O", "Sn", "Sn", "O", "O", "Sn", "Sn", "O", "O", "Sn", "Sn", "O", "O", "Bi", "Bi", "Bi", "Bi", "Bi", "Bi", "Bi", "Bi", "Bi", "Bi", "Bi", "Bi", "Bi", "Bi", "Bi", "Bi", "Bi", "Bi", "Bi", "Bi", "Bi", "Bi", "Bi", "Bi", "Bi", "Bi", "Bi", "Bi", "Bi", "Bi", "Bi", "Bi", "Bi", "Bi", "Bi", "Bi", "Bi", "Bi", "Bi", "Bi", "Bi", "Bi", "Bi", "Bi", "Bi", "Bi", "Bi", "Bi", "Bi", "Bi", "Bi", "Bi", "Bi", "Bi", "Bi", "Bi", "Bi", "Bi", "Bi", "Bi", "Bi", "Bi", "Bi", "Bi"], "positions_A": [[3.469, 7.275, 26.445], [5.283, 9.165, 24.052], [3.47, 9.172, 25.327], [5.317, 7.288, 25.218], [3.465, 11.074, 26.424], [5.335, 12.924, 24.048], [3.461, 12.944, 25.224], [5.325, 11.046, 25.214], [3.459, 14.826, 26.372], [5.402, 16.68, 24.062], [3.461, 16.685, 25.149], [5.354, 14.801, 25.227], [3.457, 18.544, 26.362], [5.375, 20.422, 24.053], [3.46, 20.41, 25.17], [5.364, 18.552, 25.241], [3.461, 22.274, 26.387], [5.304, 24.189, 24.045], [3.466, 24.169, 25.276], [5.34, 22.306, 25.21], [7.212, 7.299, 26.362], [9.157, 9.163, 24.063], [7.216, 9.158, 25.148], [9.118, 7.29, 25.241], [7.214, 11.017, 26.371], [9.092, 12.918, 24.048], [7.216, 12.898, 25.22], [9.11, 11.041, 25.228], [7.22, 14.768, 26.422], [9.039, 16.677, 24.051], [7.225, 16.67, 25.325], [9.08, 14.796, 25.213], [7.224, 18.566, 26.445], [9.057, 20.427, 24.045], [7.221, 20.447, 25.279], [9.072, 18.554, 25.218], [7.216, 22.343, 26.389], [9.128, 24.194, 24.053], [7.215, 24.207, 25.173], [9.094, 22.311, 25.209], [3.531, 2.424, 21.074], [-0.29, -0.028, 21.149], [3.466, 7.071, 21.147], [-0.226, 4.614, 21.077], [3.492, 11.661, 21.12], [-0.203, 9.416, 21.04], [3.552, 16.391, 21.042], [-0.261, 14.154, 21.117], [6.11, 16.45, 19.425], [2.311, 14.021, 19.508], [6.091, 2.29, 19.457], [2.298, 0.024, 19.552], [6.054, 7.011, 19.548], [2.334, 4.75, 19.459], [6.065, 11.791, 19.511], [2.356, 9.366, 19.424], [5.006, 0.0, 17.017], [1.252, 16.428, 17.017], [5.006, 4.694, 17.017], [1.252, 2.347, 17.017], [5.006, 9.387, 17.017], [1.252, 7.04, 17.017], [5.006, 14.081, 17.017], [1.252, 11.734, 17.017], [0.0, 14.081, 15.4], [3.755, 11.734, 15.4], [0.0, 0.0, 15.4], [3.755, 16.428, 15.4], [0.0, 4.694, 15.4], [3.755, 2.347, 15.4], [0.0, 9.387, 15.4], [3.755, 7.04, 15.4], [6.258, 16.428, 12.946], [2.503, 14.081, 12.946], [6.258, 2.347, 12.946], [2.503, 0.0, 12.946], [6.258, 7.04, 12.946], [2.503, 4.694, 12.946], [6.258, 11.734, 12.946], [2.503, 9.387, 12.946], [1.252, 11.734, 11.331], [5.006, 9.387, 11.331], [1.252, 16.428, 11.331], [5.006, 14.081, 11.331], [1.252, 2.347, 11.331], [5.006, 0.0, 11.331], [1.252, 7.04, 11.331], [5.006, 4.694, 11.331], [0.0, 14.081, 8.842], [3.755, 11.734, 8.842], [0.0, 0.0, 8.842], [3.755, 16.428, 8.842], [0.0, 4.694, 8.842], [3.755, 2.347, 8.842], [0.0, 9.387, 8.842], [3.755, 7.04, 8.842], [2.503, 9.387, 7.22], [6.258, 7.04, 7.22], [2.503, 14.081, 7.22], [6.258, 11.734, 7.22], [2.503, 0.0, 7.22], [6.258, 16.428, 7.22], [2.503, 4.694, 7.22], [6.258, 2.347, 7.22]]}}], "run_times": ["starting structure from the learned potential PET-MAD, 2 runs (88 to 104 atoms): 32 to 41 s each on 16 vCPUs (Intel Xeon).", "r²SCAN+rVV10 relaxation in our DFT code (88 atoms): 2,431 s on 16 vCPUs (Intel Xeon).", "r²SCAN+rVV10 single point in our DFT code, 2 runs (88 to 104 atoms): 137 to 379 s each on 60 vCPUs (AMD EPYC, Intel Xeon).", "r²SCAN+rVV10 single points on the whole and its two parts in our DFT code (88 atoms): 1,047 s on 16 vCPUs (Intel Xeon).", "r²SCAN+rVV10 relaxation in our DFT code (104 atoms): 2,907 s on 60 vCPUs (Intel Xeon).", "r²SCAN+rVV10 single points on the whole and its two parts in our DFT code (104 atoms): 491 s on 60 vCPUs (Intel Xeon)."]}